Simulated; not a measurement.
{"material": "amorphous Ge₂₉Si₂₁Te₂₇Se₂₃", "family": "selector and phase-change alloys", "design": {"base": "Ge", "second": "Si", "second_percent": 21, "third": "Se", "third_percent": 23, "fourth": "Te", "fourth_percent": 27}, "nominal_atomic_percent": {"Ge": 29.0, "Se": 23.0, "Si": 21.0, "Te": 27.0}, "method": "One cell of this glass, which learned potentials quenched from the melt and DFT then relaxed. One cell's values scatter about the glass's. The melts were cooled under a load, which was chosen to bring six trial glasses near their measured densities. So fast a quench leaves more disorder than a real glass has, and the composition may really crystallise or unmix. VASP then calculated the cells in r²SCAN+rVV10 at one k-point, without spin. A cell counts as relaxed if no force is over 0.15 eV/Å. A learned potential proposes how the ions follow a strain or a field, and directions in which it slides are pinned. That can leave one cell's modulus a fifth too high. The moduli are Voigt's averages, an upper bound. Neighbours are counted within 0.4 Å of the sum of their covalent radii but not across four-membered rings, and their means are over the atoms. The mean bond length averages each kind of bond's median. The formation energy is from the elements' crystals and molecules, whose runs had their own cutoff and k-meshes, with no correction. The electrons' responses are plain r²SCAN's. The spectrum is of independent electrons on a finer mesh, with the empty bands raised by HSE06's shift. Tauc's line is fitted where α is 100,000 to 400,000 per cm. The index is at 1550 nm, from that spectrum alone. The index leaves out the defects' absorption, below the Tauc gap or under 0.25 eV in r²SCAN. A nearly gapless cell's index can be a fifth from the others'.", "check_against_measurements": {"summary": "Against measurements on chalcogenide films and glasses, this method's mean error, and its root-mean-square error in a change, were: density 3% low and 4% (32 cases, and 1 with no value); Young's modulus 14% low and 20% (32 cases); index 7% high and 11% (18 cases); dielectric constant κ 4% high and 24% (8 cases, and 2 with no value); Tauc gap 22% low and 29% (27 cases). Over amorphous materials of all sorts, they were 1% high and 2% for 50 bond lengths, and 1% high and 13% for 53 coordination numbers. Between like materials the Tauc gap did no better than predicting no change. There were too few cases to judge dielectric constant κ. No formation energy or thermal conductivity was compared.", "properties": {"density": {"bar": "met", "least_change_taken_as_resolved": "10%"}, "Young's modulus": {"bar": "missed, with an error in a change of 20%, against a bar of 13% and 44% for predicting no change", "least_change_taken_as_resolved": "22%"}, "refractive index": {"bar": "missed, with an error in a change of 11%, against a bar of 3.5% and 22% for predicting no change", "least_change_taken_as_resolved": "13%"}, "mean bond length": {"bar": "missed, with an error in a change of 2.7% among films, against a bar of 2% and 22% for predicting no change", "least_change_taken_as_resolved": "4%"}, "mean coordination number": {"bar": "missed, with an error in a change of 13% (15% among films), against a bar of 10% and 69% for predicting no change", "least_change_taken_as_resolved": "17%"}}, "failed": {"Tauc gap, between like materials": "an error in a change of 29%, against a bar of 9% and 24% for predicting no change"}}, "atoms_in_the_cell": {"Ge": 29, "Se": 23, "Si": 21, "Te": 27}, "density_g_per_cm3": 4.561, "youngs_modulus_gpa": 30.635, "mean_coordination": 2.96, "mean_bond_length_angstrom": 2.497, "formation_energy_ev_per_atom": -0.083, "static_dielectric_constant": 14.056, "refractive_index": 3.294, "tauc_gap_ev": 1.03, "bulk_modulus_gpa": 22.88, "shear_modulus_gpa": 11.997, "electronic_dielectric_constant": 9.879, "hse06_gap_between_levels_at_gamma_ev": 1.297, "failures": [], "structure_from_the_learned_potential": {"cubic_cell_side_angstrom": 14.309, "positions_angstrom": {"Ge": [[0.131, 3.395, 12.494], [4.531, 7.83, 7.174], [14.171, 1.715, 3.004], [0.622, 13.795, 10.335], [6.345, 6.943, 3.409], [6.197, 3.217, 4.524], [9.664, 11.322, 2.712], [10.388, 13.689, 2.254], [2.469, 12.534, 3.345], [3.365, 4.762, 4.225], [4.694, 13.747, 7.628], [10.488, 11.372, 13.263], [1.105, 5.757, 4.746], [4.772, 11.59, 8.985], [7.424, 0.967, 4.395], [3.497, 8.959, 1.576], [1.573, 7.52, 0.712], [3.458, 10.826, 4.888], [4.051, 0.871, 10.738], [5.578, 13.918, 5.334], [2.476, 7.248, 12.617], [11.583, 1.505, 2.967], [0.759, 9.757, 9.757], [14.2, 12.196, 0.394], [5.072, 6.318, 14.244], [4.383, 6.996, 4.831], [7.109, 11.631, 1.955], [3.007, 0.465, 0.383], [3.613, 0.292, 4.042]], "Se": [[11.625, 13.905, 9.526], [12.728, 4.893, 9.877], [10.998, 5.359, 6.683], [5.904, 8.391, 1.487], [9.815, 5.19, 12.412], [14.003, 11.12, 11.519], [7.002, 4.788, 9.994], [11.787, 2.228, 12.29], [9.746, 7.468, 9.503], [8.128, 8.004, 4.528], [3.66, 5.907, 8.331], [0.824, 7.327, 10.7], [11.606, 8.225, 4.188], [2.223, 1.598, 5.514], [0.393, 5.151, 7.004], [9.412, 10.142, 6.591], [7.604, 4.076, 6.365], [12.704, 2.043, 6.461], [8.656, 0.334, 12.131], [7.298, 7.873, 12.24], [4.148, 1.693, 2.237], [8.525, 11.568, 9.975], [9.787, 2.701, 9.428]], "Si": [[4.972, 5.879, 10.189], [11.773, 10.544, 11.423], [11.334, 10.734, 7.651], [10.986, 3.896, 10.937], [8.558, 12.315, 12.173], [9.463, 4.868, 3.21], [2.49, 0.445, 7.475], [5.658, 8.031, 10.642], [10.781, 11.766, 9.692], [10.755, 10.106, 0.959], [13.071, 6.562, 11.435], [10.696, 10.304, 4.656], [8.417, 6.309, 11.004], [10.766, 1.929, 5.205], [3.1, 8.721, 3.899], [9.815, 7.214, 3.184], [12.881, 4.277, 5.988], [9.648, 4.029, 5.391], [7.16, 4.737, 2.81], [11.617, 8.278, 10.624], [10.397, 0.994, 10.846]], "Te": [[3.371, 11.575, 1.073], [12.822, 8.721, 8.361], [2.056, 2.06, 9.416], [9.301, 0.054, 5.994], [0.678, 13.021, 7.761], [6.846, 4.375, 0.366], [10.388, 3.294, 1.44], [3.818, 9.327, 11.716], [3.129, 12.739, 10.955], [12.603, 11.647, 5.69], [14.24, 13.037, 3.025], [6.069, 0.996, 9.158], [6.009, 11.394, 4.823], [2.954, 10.123, 7.434], [0.689, 8.336, 4.369], [11.726, 13.486, 14.18], [13.326, 4.699, 3.499], [4.728, 1.729, 13.039], [3.525, 4.874, 12.015], [9.628, 7.853, 0.747], [7.785, 0.042, 1.862], [13.228, 9.722, 0.894], [6.665, 8.649, 8.403], [0.511, 1.797, 0.316], [2.995, 5.331, 1.534], [13.368, 5.548, 13.718], [6.506, 11.758, 13.337]]}}, "structure_relaxed_by_dft": {"cubic_cell_side_angstrom": 14.256, "positions_angstrom": {"Ge": [[0.18, 3.351, 12.414], [4.481, 7.851, 7.111], [14.167, 1.703, 2.972], [0.632, 13.796, 10.416], [6.324, 6.925, 3.398], [6.106, 3.224, 4.602], [9.547, 11.265, 2.706], [10.336, 13.621, 2.263], [2.445, 12.519, 3.329], [3.354, 4.738, 4.227], [4.67, 13.696, 7.584], [10.439, 11.303, 13.213], [1.118, 5.764, 4.761], [4.754, 11.53, 8.924], [7.394, 1.02, 4.382], [3.501, 8.939, 1.478], [1.518, 7.485, 0.689], [3.509, 10.796, 4.838], [4.1, 0.885, 10.718], [5.57, 13.862, 5.303], [2.415, 7.201, 12.52], [11.56, 1.489, 2.973], [0.743, 9.757, 9.661], [14.153, 12.122, 0.348], [4.995, 6.318, 14.189], [4.354, 7.0, 4.792], [7.0, 11.626, 1.942], [3.135, 0.531, 0.383], [3.598, 0.309, 4.018]], "Se": [[11.563, 13.872, 9.473], [12.688, 4.85, 9.812], [10.948, 5.351, 6.676], [5.92, 8.341, 1.451], [9.82, 5.218, 12.389], [13.948, 11.053, 11.54], [6.987, 4.724, 10.029], [11.722, 2.225, 12.26], [9.687, 7.448, 9.456], [8.112, 7.946, 4.574], [3.701, 5.837, 8.224], [0.836, 7.28, 10.571], [11.574, 8.189, 4.172], [2.12, 1.536, 5.511], [0.41, 5.142, 7.018], [9.397, 10.12, 6.581], [7.581, 4.077, 6.408], [12.664, 2.041, 6.502], [8.598, 0.319, 12.122], [7.266, 7.878, 12.207], [4.179, 1.78, 2.256], [8.514, 11.53, 9.913], [9.715, 2.684, 9.397]], "Si": [[4.963, 5.839, 10.118], [11.738, 10.468, 11.387], [11.329, 10.714, 7.618], [10.929, 3.889, 10.893], [8.525, 12.252, 12.12], [9.392, 4.828, 3.212], [2.444, 0.413, 7.47], [5.643, 7.999, 10.585], [10.771, 11.719, 9.661], [10.693, 10.049, 0.97], [13.047, 6.521, 11.352], [10.643, 10.256, 4.622], [8.385, 6.3, 10.985], [10.742, 1.922, 5.22], [3.091, 8.723, 3.806], [9.775, 7.157, 3.211], [12.842, 4.271, 6.011], [9.605, 4.017, 5.387], [7.085, 4.7, 2.842], [11.566, 8.219, 10.571], [10.338, 0.991, 10.829]], "Te": [[3.383, 11.609, 1.054], [12.772, 8.65, 8.307], [2.021, 2.027, 9.419], [9.244, 0.065, 6.005], [0.631, 12.935, 7.855], [6.771, 4.338, 0.377], [10.353, 3.292, 1.444], [3.764, 9.293, 11.605], [3.156, 12.695, 10.963], [12.57, 11.62, 5.634], [14.151, 13.012, 2.974], [6.037, 1.1, 9.035], [6.071, 11.305, 4.893], [2.876, 10.145, 7.358], [0.7, 8.352, 4.356], [11.69, 13.43, 14.132], [13.299, 4.698, 3.516], [4.877, 1.773, 12.993], [3.49, 4.839, 11.918], [9.61, 7.775, 0.757], [7.745, 0.092, 1.828], [13.173, 9.629, 0.896], [6.639, 8.619, 8.337], [0.501, 1.674, 0.216], [2.931, 5.284, 1.527], [13.373, 5.508, 13.641], [6.505, 11.594, 13.284]]}}, "run_times": ["melt and quench on a learned NEP in LAMMPS, and an anneal on PET-MAD-S 1.6, 6 runs (100 atoms): 1,231 to 1,301 s each on 4 vCPUs (AMD EPYC).", "r²SCAN+rVV10 relaxation in VASP, 6 runs (100 atoms): 384 to 1,378 s each on 16 vCPUs (AMD EPYC).", "r²SCAN response to a field in VASP, 4 runs (100 atoms): 1,040 to 3,970 s each on 16 vCPUs (AMD EPYC, Intel Xeon).", "r²SCAN+rVV10 force constants in VASP, 4 runs (100 atoms): 590 to 805 s each on 16 vCPUs (AMD EPYC).", "r²SCAN+rVV10 elastic constants in VASP, 6 runs (100 atoms): 520 to 1,258 s each on 16 vCPUs (AMD EPYC, Intel Xeon).", "HSE06 levels in VASP, 4 runs (100 atoms): 132 to 255 s each on 16 vCPUs (AMD EPYC, Intel Xeon).", "r²SCAN optical spectrum in VASP, 4 runs (100 atoms): 382 to 1,170 s each on 16 vCPUs (AMD EPYC, Intel Xeon)."]}